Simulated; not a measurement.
{"formula": "Cs3TlAu6S5", "space_group": "P31m", "property": "refractive index and optical absorption", "method": {"name": "r²SCAN+rVV10 by independent particles, moved to HSE06's gap, without excitons, local fields, phonons or spin–orbit coupling", "program": "dft", "known_error": "In our tests on 54 crystals with direct gaps over 1.2 eV, it missed the refractive index measured below the gap by 3% on average, while Abbe numbers were about a quarter too high, and absorption near the edge was often only half the measured."}, "notes": ["If p, d or f levels of Tl and Au form a band edge, spin–orbit coupling mixes them, which can brighten a weak or forbidden transition, though not one that parity forbids, and can shrink the spread between polarisations.", "The onsets share the error of HSE06's gap. In our tests on 150 semiconductors to which it gave 1 to 4 eV, HSE06 missed the measured gap by 0.3 eV on average, and was up to about 1 eV too narrow in ionic ones.", "Coordinates of k are in the reciprocal axes of the conventional cell.", "The remaining notes are on the crystal's structure and ground state.", "The gap in r²SCAN+rVV10 is typically 20 to 30% too narrow, by our tests."], "caution": "Some of these results are doubtful; see the notes after them.", "values": {"refractive_index_at_long_wavelengths": 2.27, "electronic_permittivity": 5.15, "refractive_index_at_589_nm": 2.41, "refractive_index_at_589_nm_by_polarisation": {"across c": 2.48, "along c": 2.25}, "birefringence_at_long_wavelengths": 0.186, "birefringence_at_589_nm": 0.23, "abbe_number": 12, "onset_of_direct_absorption_at_1_per_μm_eV": 3.31, "onset_above_band_gap_eV": 0.32, "onset_of_direct_absorption_at_10_per_μm_eV": 3.72, "direct_absorption_at_589_nm_per_μm": 0, "efficiency_of_an_ideal_solar_cell_0.5_μm_thick_by_direct_absorption_percent": 2.3}, "structure": {"cell": {"a": 10.064, "c": 5.349}, "sites": [["Cs", "3c", 0.3855, 0, 0], ["Tl", "1a", 0, 0, 0.4148], ["Au", "6d", 0.1702, 0.7191, 0.5159], ["S", "2b", "1/3", "2/3", 0.2861], ["S", "3c", 0.7597, 0, 0.7493]], "relaxed_in": "r²SCAN+rVV10", "starting_structure": "a calculated one, made by putting other elements into a structure from the Materials Project or the Crystallography Open Database and relaxing it with the learned potential PET-OMat"}, "ground_state": {"method": "r²SCAN+rVV10", "program": "dft", "energy_above_hull_meV_per_atom": 19, "magnetic_order": "none"}, "notes_on_the_results": {"notes": ["Every transition is moved up by 0.50 eV, which makes the least direct gap 3.14 eV, as in HSE06. The band gap in HSE06 is 2.99 eV, and without phonons nothing is absorbed between the two.", "The transition across r²SCAN+rVV10's least direct gap, at a point near k = (0.65, −0.33, 0.07), is weak: its Kane energy 2|p|²/m is 0.10 eV, as a mean over polarisations (0.00 across c and 0.31 along c). The first transition at that point whose mean Kane energy is 1 eV or more lies 0.69 eV higher.", "Some polarisation reaches 1 per μm at 3.17 eV, and at 3.32 eV all of them do, a spread of 0.15 eV. By axis, it is first reached at 3.32 eV across c and 3.17 eV along c.", "Up to 10 eV, the mean ε₂, smoothed by 0.1 eV, has peaks of 6.9 at 4.4 eV and 7.1 at 5.6 eV.", "Sunlight (AM1.5G) offers 1.9 mA/cm² above the band gap of 2.99 eV, of which a film 500 nm thick on a mirror, with no reflection at its front, absorbs 0.9 by direct transitions. With only the radiative loss of a perfect absorber with that gap, a film's efficiency would be 2.3%.", "Spin–orbit coupling, which is left out, narrows the least direct gap by 0.08 eV, and may move the onsets by as much."]}, "run_times": {"this_property": ["HSE06 single point with band energies (15 atoms, 24 k-points, bands at 2 k-points): 87 s on 16 vCPUs (Intel Xeon).", "r²SCAN+rVV10 single point with independent-particle optics (15 atoms, 54 k-points, 174 bands, k·p interpolation between the k-points): 3.6 min on 4 vCPUs (Intel Xeon).", "r²SCAN+rVV10 single point with independent-particle optics (15 atoms, 54 k-points, 1 k-point for the optics, 34 empty bands): 2.0 min on 4 vCPUs (Intel Xeon).", "Together these used 46 vCPU-minutes."]}}